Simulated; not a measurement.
{"formula": "LiBaSb", "space_group": "P6_3/mmc", "property": "electronic permittivity and Born charges", "method": {"name": "HSE06 perturbation theory, with the ions held, on the structure from r²SCAN+rVV10", "program": "dft", "known_error": "In our tests of HSE06 on 19 crystals without moments, the electronic permittivity was typically 2% from the measured one, and at worst 35% too low."}, "notes": ["The indices and the reflectance, at normal incidence, hold well below the gap and above the vibrations, and the polarisability is by Clausius and Mossotti's relation. A single permittivity is a mean over directions, and the single index and the reflectance follow from the mean electronic permittivity. The principal indices are listed lowest first, and the birefringence is their spread.", "Tensors have x along a and y in the plane of a and b, and a Born tensor is that of the atom at its site's listed position, with a row for each direction of the field.", "The structure's stability wasn't tested in HSE06.", "The values leave out spin–orbit coupling.", "The remaining notes are on the crystal's structure and ground state.", "Without spin–orbit coupling, a narrow gap in r²SCAN+rVV10 of a compound of Sb, Te, Hg or Tl can be too wide as well as too narrow.", "With spin–orbit coupling a gap in r²SCAN+rVV10 is usually too narrow, so it needn't be nearer the real one than the gap without."], "caution": "Some of these results are doubtful; see the notes after them.", "values": {"electronic_permittivity": 8.44, "refractive_index": 2.9, "principal_refractive_indices": [2.852, 2.852, 3.007], "birefringence": 0.156, "reflectance_below_the_gap": 0.238, "electronic_polarisability_Å3_per_formula_unit": 16.1, "electronic_permittivity_tensor": [[8.13, 0, 0], [0, 8.13, 0], [0, 0, 9.04]], "born_charges_e": [{"site": "Li", "mean": 0.87, "tensor": [[0.96, 0, 0], [0, 0.96, 0], [0, 0, 0.7]]}, {"site": "Ba", "mean": 2.54, "tensor": [[2.38, 0, 0], [0, 2.38, 0], [0, 0, 2.85]]}, {"site": "Sb", "mean": -3.41, "tensor": [[-3.35, 0, 0], [0, -3.35, 0], [0, 0, -3.55]]}]}, "structure": {"cell": {"a": 4.905, "c": 9.107}, "sites": [["Li", "2c", "1/3", "2/3", 0.25], ["Ba", "2a", 0, 0, 0], ["Sb", "2d", "1/3", "2/3", 0.75]], "relaxed_in": "r²SCAN+rVV10", "starting_structure": "a measured one from the Crystallography Open Database"}, "ground_state": {"method": "r²SCAN+rVV10", "program": "dft", "energy_above_hull_meV_per_atom": 0, "magnetic_order": "none"}, "notes_on_the_results": {"notes": ["Where the gap without exact exchange is narrow or closed, as it is here, HSE06's electronic permittivity can be far off."]}, "run_times": {"this_property": ["HSE06 single point (6 atoms, 75 k-points): 12 s on 16 vCPUs (AMD EPYC).", "HSE06 DFPT permittivity and Born charges with their ground state (6 atoms, 75 k-points, 600-point k-mesh for the field's response in a reduced basis, 2,048-point k-mesh for the sum of the electric susceptibility, 18-point k-mesh for the exact exchange in that response): 6.3 min on 32 vCPUs (AMD EPYC).", "Together these used 3.4 vCPU-hours."]}}